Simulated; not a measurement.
{"formula": "CsNbB2O6", "space_group": "Pmn2_1", "property": "point defect", "of": {"defect": "Be on B's site"}, "method": {"name": "r²SCAN supercell at one k-point, searched from several starting structures in PBEsol, corrected for its size, and set against HSE06's band edges", "program": "VASP 6.6.1, with our DFT code for the band edges and the permittivity, and pydefect 0.10.1 for the correction", "known_error": "Twenty-four acceptors' levels were 0.26 eV from measured ones on average, and mostly too deep; formation energies were 0.5 eV off for Schottky and Frenkel pairs, nearly all in halides, and a like calculation of neutral oxygen vacancies was 0.8 eV off."}, "notes": ["Charges from +3 to −1 were calculated, in a supercell of 80 atoms whose images lie 11.0 Å apart. There, at one mean-value k-point, away from Γ, VASP relaxed 19 defect structures with PBEsol, and then, with r²SCAN, the best at each charge that the defect held. A relaxation stops, often at its first step in the second functional, once it is predicted to gain under 4 meV more in the first or 8 meV in the second, and that gain is counted. One that runs out of steps may have up to 50 meV left. The size correction (after Kumagai and Oba) uses a static permittivity of 8.4 to 10.6 by axis.", "Only the nearest neighbours are listed, so longer bonds may be left out.", "The remaining notes are on the crystal's structure and ground state.", "In a wide-gap oxide of Ti, V, Nb, Ta, Mo or W, the gap in r²SCAN is typically 0 to 15% below the measured edge of absorption, by our tests."], "caution": "Some of these results are doubtful; see the notes after them.", "structure": {"cell": {"a": 7.579, "b": 3.996, "c": 9.766}, "sites": [["Cs", "2a", 0, 0.0305, 0], ["Nb", "2a", 0, 0.3859, 0.3897], ["B", "4b", 0.1632, 0.5111, 0.678], ["O", "2a", 0, 0.5346, 0.7439], ["O", "2a", 0, 0.937, 0.3889], ["O", "4b", 0.1765, 0.4408, 0.5429], ["O", "4b", 0.191, 0.4346, 0.2551]], "relaxed_in": "r²SCAN", "starting_structure": "a measured one from the Crystallography Open Database"}, "values": {"stable_charges": null, "transition_levels": null, "formation_energy_with_fermi_level_at_valence_band_top_eV": null, "formation_energy_with_fermi_level_in_mid_gap_eV": null}, "ground_state": {"method": "r²SCAN", "program": "our DFT code", "energy_above_hull_meV_per_atom": 0, "magnetic_order": "none"}, "notes_on_the_results": {"notes": ["The band edges are HSE06's, by our DFT code, 4.8 eV apart. Aligned by the mean electrostatic potential, HSE06's valence-band top lies 0.74 eV below r²SCAN's, and its conduction-band bottom 0.27 eV above r²SCAN's, whose gap is 3.81 eV with the supercell's settings. Unless it is said below, a deep level stays put while those edges move, so its depth changes by that edge's shift.", "The defect's levels aren't settled, since at a charge of +2 a run didn't finish or didn't settle.", "The study goes on without counting those runs of the defect, so none of the numbers below is settled. That leaves no calculated state at a charge of +2, though one there may be stable. It may lie far lower, so any formation energy below may be far too high, and any charge beyond those that were calculated is a guess. As the Fermi level rises through the gap, the defect's charge goes from 0 to −1. (0/−1) lies 1.51 eV above the valence-band top and 3.31 eV below the conduction-band bottom: its hole traps itself on a single O (one with 1 Be, 2 Cs and 1 Nb neighbours). That comes from the closed shell's own orbital, counted from the band edge, which avoids the self-interaction that spreads such a carrier. This level moves with that edge, so HSE06's shift is no part of its depth. A missing state could only deepen the acceptor level.", "At a charge of −1, it has 3 O at 1.52 Å, where B had 3 O at 1.35 to 1.40 Å. At a charge of 0 the defect has the trapped hole. 75% of its orbital is on one O, with 9% on another O nearby. The first O's bond to Be, of 1.52 Å, lengthens by 0.02 Å, its bond to Nb, of 1.92 Å, lengthens by 0.23 Å, and its 2 bonds to Cs, of 3.02 to 3.23 Å, lengthen by between 0.08 and 0.26 Å. The O moves 0.22 Å relative to those neighbours. Farther out, eight O at 2.63 to 6.73 Å move most, by 0.24 to 0.31 Å.", "Formation energy, not settled: 1.07 eV with the Fermi level in mid-gap (1.97 eV at the valence-band top and −1.34 eV at the conduction-band bottom), under the conditions of growth that favour the defect most, with chemical potentials, counted from the elements at 0 K, of −4.87 eV for Be and −5.09 eV for B, in equilibrium with O₂ gas at 1000 K and 1 bar, solid Cs₂Nb₄O₁₁ from the Materials Project, solid CsNbO₃ from the Materials Project and solid CsBe₄(BO₃)₃ from the Materials Project. Where the energy is below zero, the defect would form until it had moved the Fermi level.", "At a charge of 0 the defect can capture an electron from the conduction-band bottom, which frees 3.31 eV. Its luminescence isn't settled, since its levels aren't, so these numbers are only for information. The atoms then move, by 6.6 amu^½ Å in mass-weighted distance, and give 1.45 eV to phonons, so the emission peaks at 1.86 eV. Of that relaxation, 0.38 eV is the correction for the cell's size, mostly for the ions' polarisation beyond it. The motion and its forces are only those within the cell. By the forces that set off that motion, the phonons' mean energy is 74 meV, and so the Huang–Rhys factor is 20. That makes the band 0.77 eV wide at half its height in the cold, and 0.82 eV at 300 K. The two states' parabolas cross 0.59 eV up, which is the classical barrier to capture without light. Any error in HSE06's gap passes into these energies.", "At a charge of −1 at least one starting structure didn't settle, or rearranged the whole cell, and is left out."]}, "run_times": {"this_property": ["Our DFT code, r²SCAN single point (20 atoms, 36 k-points): 16 s on 4 vCPUs (Intel Xeon).", "Our DFT code, HSE06 single point with band energies (20 atoms, 20 k-points, bands at 4 k-points): 45 s on 16 vCPUs (AMD EPYC).", "Our DFT code, r²SCAN single point with band energies (20 atoms, 72 k-points, bands at 4 k-points): 23 s on 4 vCPUs (AMD EPYC).", "Our DFT code, r²SCAN DFPT Γ-point phonons, permittivity and Born charges with their ground state (20 atoms, 36 k-points, further k-points of its own for the field's response): 57 s on 16 vCPUs (AMD EPYC).", "pydefect, finite-size charge corrections, 26 runs: 2 to 5 s each on 4 vCPUs, summing to 69 s.", "Its runs, timed or not, include those on the perfect crystal, and any on an element, but not those behind its hull of competing phases."]}}